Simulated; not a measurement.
{"formula": "BaSr3Pd", "space_group": "Pm-3m", "property": "optical response and colour of a metal", "method": {"name": "r²SCAN", "program": "dft", "known_error": "In our tests on 21 metals, its reflectance near 633 nm missed the measured one by 4 percentage points in the median, but by 19 to 28 in copper, TiN and AuAl₂, and in an earlier test by 38 in VN."}, "notes": ["The spectrum is that of independent particles, without local fields or spin–orbit coupling. The free electrons' damping isn't calculated, but taken as 0.1 eV. The transitions between bands are smeared by 0.1 eV, and their lifetimes, which would smooth peaks and dips, are left out.", "A reflectance is a flat surface's at normal incidence, and the colour is that of its mirror reflection in daylight. They and ε are means over polarisations. The film is free-standing and has that mean ε, and the sunlight is AM1.5G. The sphere is far smaller than the wavelength, and a value for a range is a mean over photon energy. The dip is the lowest clear local minimum from 390 to 750 nm, and its place is only rough.", "These are the figures of the magnetic order that is given, and can change much with that order. The plasma energy and colour can be far off if the moments are false.", "The lowest plasmon is taken as the first energy at which ε₁ rises through zero with an ε₂ under 2, or under 5 if that zero is sharp. The strongest peak of energy loss can lie far higher."], "caution": "The crystal's structure or ground state is in some doubt; see the notes after the results.", "structure": {"cell": {"a": 6.154}, "sites": [["Ba", "1a", 0, 0, 0], ["Sr", "3c", 0, 0.5, 0.5], ["Pd", "1b", 0.5, 0.5, 0.5]], "relaxed_in": "r²SCAN", "starting_structure": "a calculated one from the Open Quantum Materials Database"}, "values": {"unscreened_plasma_energy_of_free_electrons_eV": 2.65, "lowest_plasmon_eV": 4.94, "interband_onset_eV": null, "width_of_clear_window_above_plasmon_eV": 0.0, "reflectance_percent": {"450 nm": 43, "550 nm": 62, "633 nm": 53, "650 nm": 53}, "permittivity_at_633_nm": {"ε1": -4.2, "ε2": 10}, "dip_in_reflectance": {"wavelength_nm": 410, "reflectance_percent": 39}, "interband_ε2": {"0.5 eV": 43, "0.75 eV": 34, "1 eV": 22, "1.25 eV": 14, "1.5 eV": 13, "2 eV": 10, "3 eV": 4.4, "5 eV": 1.4}, "plasmonic_quality_−ε1/ε2_at_633_nm": 0.42, "colour_CIELAB": {"L*": 81, "a*": -10, "b*": 15, "C*": 17}, "sunlight_absorbed_by_an_opaque_piece_percent": 43, "daylight_through_a_10_nm_film_percent": 48, "absorption_of_a_small_sphere_in_water_um2_per_um3": {"400 to 700 nm": 46, "700 to 1350 nm": 9.9}, "mean_interband_ε2_from_800_to_2500_nm": 24}, "ground_state": {"method": "r²SCAN", "program": "dft", "energy_above_hull_meV_per_atom": 23, "magnetic_order": "ferromagnetic"}, "notes_on_the_results": {"notes": ["With the transitions between bands, the lowest plasmon lies at 4.94 eV, where the mean ε₁ rises through zero and ε₂, with the free electrons' part, is 1.3.", "Up to 8 eV, the mean ε₂ of the transitions between bands has a local peak of 1.9 at 5.6 eV. It is already over 1 at 0.3 eV, the lowest energy that is looked at, so no onset is given. It is over 1 at the plasmon, so no clear window, in which it would stay under 1, opens there.", "Between 0.5 and 5 eV, a small sphere of it in water absorbs with its most prominent peak at 3.72 eV, where its cross-section for each volume is 131 μm² per μm³ and ε is −2.3 + 2.4i. The sphere's plasmon needs ε₁ near −3.5 and a small ε₂.", "The remaining notes are on the crystal's structure and ground state.", "Another structure of this formula, one from OQMD in space group I4mm, lies 20 meV per atom below the crystal.", "DFT often gives a metal weak moments that the real one lacks, so this one's may not be real."]}, "run_times": {"this_property": ["r²SCAN single point with independent-particle optics (5 atoms, 500 k-points, 116 bands, k·p interpolation between the k-points, spin-polarised): 1.9 min on 4 vCPUs (Intel Xeon)."]}}